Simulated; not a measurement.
{"title": "A matched pair for the selective deposition of HfO₂: Hf(NMe₂)₄, with Si(nBu)(OH)₃ as the inhibitor, on Cu(111) and on SiO₂", "precursor": "Hf(NMe₂)₄ [tetrakis(dimethylamido)hafnium]", "inhibitor": "Si(nBu)(OH)₃ [butyltrihydroxysilane]", "co-reactant": "H₂O [water]", "series": ["Selective deposition: Hf(NMe₂)₄ [tetrakis(dimethylamido)hafnium], after each inhibitor, on two surfaces. The first is bare Cu(111), and the second is amorphous SiO₂ with 4.1 OH per nm²"], "method": "Plane-wave PAW DFT, on periodic slabs. Learned potentials quenched any glass and proposed the poses and paths, and r²SCAN+rVV10 refined the lowest, so it gives the structures, bond lengths and charges. The other functionals' energies are single points on those structures, with hybrids only where the slab has a gap. A lower pose or path may exist, and only a few sorts of first reaction were searched. On a layer those were up to three sorts at what is left of the surface, and one attack on the inhibitor.", "known_errors": "Such calculations failed our test of whether they predict a measured selectivity. A kinetic rule, which we fixed beforehand, turned their energies into a call of growth on one surface, on the other, or with no selectivity. It was right for 22 of 50 published cases (44%), where always saying “no selectivity” is right for 25. Of the 25 selective cases it got 6 and had 3 backwards, and it called 9 of the other 25 selective. Where all the functionals agreed it was right for 19 of 38. On 24 further cases it got 11, as does that same guess. This tests the slabs, the energies and that rule together, and says nothing of any one energy's accuracy. The simpler comparisons of rates that are given here weren't tested themselves, and neither they nor the methods' agreement should be read as a forecast of whether or where a film grows. Each surface is one small, ideal patch, which is taken to stay as it is. A rate is that of the most reactive site that was found, however scarce, so a face with few such sites can seem as reactive as one with many. Steps, grain boundaries, dirt, later reactions, the precursor's decomposition in the gas and the growth of nuclei are left out, so a ratio of first steps' rates isn't a film's selectivity. This method's transition states missed our check against measurements: r²SCAN+rVV10 put 18 of 19, mostly of small molecules on silicon and metals, lower against the gas than experiments do, and was off by 0.38 eV on average (76% of their mean size, or 3.7 decades in a rate at 250 °C), and rev-vdW-DF2 by 0.30 eV (59%). A second check judged r²SCAN+rVV10's mean errors by pass marks that we fixed beforehand. Its measurements are mostly of small molecules, and its desorptions mostly of weakly bound ones, near 200 K. The 55 free-energy barriers to desorption from metals were 22% off, mostly too high, which passes, but is no better than guessing one value for all (rev-vdW-DF2 was 30% off, mostly too low, and misses). Without Au and Ag r²SCAN+rVV10's error is 32%, which would miss. The 31 on bare oxides and graphite were 18% off, which passes (rev-vdW-DF2 was 29% off, and misses). The 20 prefactors of desorption were 1.5 decades off, mostly too high, which only just passes, but is no better than guessing one value for all. The 16 free-energy barriers to a first reaction on metals were 26% off, mostly too low, which misses (rev-vdW-DF2 was 26% off, mostly too low, and misses). The 14 free-energy barriers to a layer's decomposition on metals were 51% off, mostly too high, which misses, and is no better than guessing one value for all (rev-vdW-DF2 was 50% off, and misses). The worst was four times too high, in a perfect layer that left its fragments no free site, and 3 more layers gave no value. The 10 chances that a precursor reacts at a collision were 4.2 decades off, too high in 8, which misses, and is no better than guessing one value for all (rev-vdW-DF2 was 4.0 decades off, too high in 8, and misses). About half of those references are our estimates from the dose that saturates a face, whereas the calculation is for its best site. The 12 chances that H₂ or CH₄ reacts at a collision with a metal were 1.6 decades off, too high in 12, which passes (rev-vdW-DF2 was 1.0 decades off, too high in 10, and passes). The 43 full layers' densities were 27% off, which misses. On metals the outcome was right for 42 of 43 molecules that react on heating, and 18 of 27 that leave whole, which misses. Another 5 of its slowest cases hadn't ended. No rate was checked for a precursor of Mo, Ru or Hf, on a native oxide, or for any precursor on a layer. The SiO₂ slab isn't in its lowest form. The values here count from the slab as it was prepared, unless they say otherwise.", "definitions": "Energies are electronic ones, in eV, with no zero-point term. A binding energy, a top and a reaction energy count from the surface and the molecule apart, and are negative where they lie lower. A reaction's top is its highest saddle, or what stands in for one, and its products may lie higher still. Its barrier is that top above the whole molecule's bound state, as it's given. No barrier was searched between that state and the gas or a path's start, so the desorption barrier is taken as the binding's size. A reaction's values are those of the site where its path was followed, and its product may lie lower at another. A table of the fastest reaction's rates takes each method's own fastest at each temperature. But on a layer each reaction's way in from the gas was followed too, and gives the top where it's the harder step. A layer's loss counts from the intact layer, with any co-reactant apart. It's that of one of the better-held molecules, so a weaker one may go sooner, and the last ones later. A method that has no value for it is given r²SCAN+rVV10's in the fates. Those and the uptakes are a freshly dosed layer's, before any co-reactant. A star marks what is bound to the surface, and ·H a molecule or ligand that has taken up a hydrogen.", "rates": {"about": "Rates are by transition-state theory, from each named method's energies on r²SCAN+rVV10's structures, with a value for each temperature. The spread is the range of the methods' logarithms. rev-vdW-DF2 and optB88-vdW are close kin, so their agreement shows little. Gases are ideal, with their translation, rigid rotation, symmetry number and spin. Calculated vibrations are r²SCAN+rVV10's harmonic ones, of the whole molecule and of the surface's light atoms that it engages. A small imaginary one counts as real, and any under 50 cm⁻¹ is raised to that. Estimated vibrations come from a rule of ours, which turns a gas's rigid motions into soft vibrations and is fitted to calculated ones, so their prefactors are only typical ones. On 919 calculated states, most of them outside that fit, it misses the free energy's thermal part by 12% on average (about 13-fold in a rate at 280 °C), and by far more with bulky ligands, so it's shifted to match a like calculated state where there is one. For a bulky precursor that is bonded or reacting on an insulator's layer, that shift instead comes from fits of ours to how tightly its structure is held, made on about 4,000 calculated states. With each face left out in turn, they miss those states' thermal part by 5% on average (about threefold in a rate at 250 °C). They're less sure in the most crowded states, and at a top that is no saddle. On a conductor's layer the same fits are used, and are less sure, since they were made on insulators. They're corrected there by half of their mean miss on the clean face, for that precursor or else for others. Every site is taken to cover 0.2 nm², to match the calculated one, to ignore its neighbours and to trap each molecule that strikes it while it's empty. Desorption follows from that by detailed balance. “At once” marks a constant over kT/h, about 10¹³ s⁻¹, where this theory fails and no spread is given. A reaction's rate is how fast an unreacted site is converted for good, if that were its only reaction. A product can fall back until its by-product leaves, or until a further step uses it up, which is assumed to take a second. Only the time that a site spends unreacted is counted, so a rate can exceed that step's. A reaction with no barrier, whose product lies below the bound molecule, is taken straight from the gas, with no wait as that molecule, so its rate is an upper limit. A layer's group that leaves as a molecule counts as lost only once it's in the gas. An H atom that splits off an arriving molecule on a metal is assumed not to return. The rate includes the wait for a molecule, so it can't exceed the collisions, and methods that all reach that limit may still differ on the barrier. Tunnelling, other conformers and a weakly bound molecule's free gliding are left out, so the spread isn't the whole error. These are single steps on an ideal face, and not rates of growth.", "celsius": [150, 250, 350], "pressures_Pa": {"precursor": 10, "inhibitor": 100, "co-reactant": 100}}, "surfaces": {"Cu(111)": {"is": "bare Cu(111)", "work_function_eV": {"r²SCAN+rVV10": 4.93}}, "SiO₂": {"is": "amorphous SiO₂ with 4.1 OH per nm²", "note": "This is one patch of 1.5 nm² of one glass, whose sites differ from each other and from other patches'. It has strained small rings, and hollows about 5 Å deep.", "slab's_band_edges_from_the_vacuum_eV": {"r²SCAN+rVV10": {"highest_filled": -8.15, "lowest_empty": -1.93}, "HSE06-D3(BJ)": {"highest_filled": -9.09, "lowest_empty": -1.75}}}}, "precursor_on_the_clean_surfaces": {"Cu(111)": "It isn't given here.", "SiO₂": "It isn't given here."}, "inhibitor_on_the_clean_surfaces": {"Cu(111)": {"cell": "0.88 nm², 64 atoms before the gas, 4×4 k-points and 540 eV", "doubts": ["Some of these results are doubtful; see the notes after them."], "whole_molecule": {"held_by": "1 bond between its O and the face's Cu", "shortest_distances_Å": {"its O to the face's Cu": 2.18}, "bader_charge_of_the_bound_molecule_e": -0.07, "binding_energy_eV": {"r²SCAN+rVV10": -1.12, "rev-vdW-DF2": -0.82, "optB88-vdW": -0.99, "spread": "0.30 eV (27%)"}, "vibrations": "calculated", "desorption": {"log10_prefactor_per_second_at_250_C": 18.1, "log10_rate_constant_per_second": {"r²SCAN+rVV10": [5.4, 7.9, 9.5], "rev-vdW-DF2": [9.0, 10.7, 11.9], "optB88-vdW": [6.9, 9.1, 10.5], "spread": [3.6, 2.8, 2.4]}}}, "fastest_reaction_by_r²SCAN+rVV10_at_250_C": {"equation": "Si(nBu)(OH)₃ → C₄H₁₁O₃Si* + H*, by O–H scission", "doubts": ["Some of these results are doubtful; see the notes after them."], "sort": "scission of its O–H bond", "lengths_at_its_top_Å": {"O–H, parting": 1.44}, "bader_charge_of_the_gas's_atoms_at_its_end_e": -0.98, "reaction_energy_eV": {"r²SCAN+rVV10": -1.49, "rev-vdW-DF2": -0.89, "optB88-vdW": -1.04, "spread": "0.60 eV (40%)"}, "vibrations": "calculated", "log10_prefactor_per_second_at_250_C": 12.4, "notes_on_the_results": {"doubts": ["By r²SCAN+rVV10 at 250 °C its H could return within a second, so its rate holds only if that H is carried off.", "On its path the molecule comes near its periodic image, so the values include that contact."]}}, "other_reactions": [{"equation": "Si(nBu)(OH)₃ → Si(nBu)(OH)₂* + OH*", "doubts": ["Some of these results are doubtful; see the notes after them."], "r²SCAN+rVV10": {"reaction_energy_eV": -0.32}, "notes_on_the_results": {"doubts": ["At 250 °C its product mostly falls back.", "Its reaction energy is that of a lower form of the product, to which no way was calculated."]}}, {"equation": "Si(nBu)(OH)₃ → C₄H₁₁O₃Si* + H*, by C–H scission", "doubts": ["Some of these results are doubtful; see the notes after them."], "r²SCAN+rVV10": {"reaction_energy_eV": -0.45}, "notes_on_the_results": {"doubts": ["On its path the molecule comes near its periodic image, so the values include that contact.", "Its reaction energy is that of a lower form of the product, to which no way was calculated."]}}], "notes_on_the_results": {"doubts": ["The bound molecule comes within 2.8 Å of its periodic image, so its energy includes that contact."]}}, "SiO₂": {"cell": "1.45 nm², 101 atoms before the gas, 1×1 k-points and 540 eV", "whole_molecule": {"held_by": "2 hydrogen bonds between its O and the face's H and 1 hydrogen bond between its H and the face's O", "shortest_distances_Å": {"its O to the face's H": 1.68, "its H to the face's O": 1.81}, "bader_charge_of_the_bound_molecule_e": 0.05, "binding_energy_eV": {"r²SCAN+rVV10": -1.39, "rev-vdW-DF2": -1.3, "optB88-vdW": -1.59, "HSE06-D3(BJ)": -1.47, "ωB97M-V": -1.37, "spread": "0.29 eV (21%)"}, "vibrations": "calculated", "desorption": {"log10_prefactor_per_second_at_250_C": 20.2, "log10_rate_constant_per_second": {"r²SCAN+rVV10": [4.9, 7.9, 9.8], "rev-vdW-DF2": [5.9, 8.6, 10.5], "optB88-vdW": [2.5, 5.9, 8.2], "HSE06-D3(BJ)": [3.9, 7.0, 9.1], "ωB97M-V": [5.1, 8.0, 10.0], "spread": [3.4, 2.7, 2.3]}}}, "fastest_reaction_by_r²SCAN+rVV10_at_250_C": {"equation": "Si(nBu)(OH)₃ → C₄H₁₁O₃Si* + H*, by O–H scission, opening one of the face's Si–O bonds", "doubts": ["Some of these results are doubtful; see the notes after them."], "sort": "scission of its O–H bond", "lengths_at_its_top_Å": {"O–H, parting": 1.17, "O–Si, parting": 1.9, "H–O, forming": 1.25, "O–Si, forming": 1.75}, "bader_charge_of_the_gas's_atoms_at_its_end_e": -0.15, "reaction_energy_eV": {"r²SCAN+rVV10": -1.78, "rev-vdW-DF2": -1.49, "optB88-vdW": -1.77, "HSE06-D3(BJ)": -1.81, "ωB97M-V": -1.77, "spread": "0.32 eV (18%)"}, "vibrations": "calculated", "log10_prefactor_per_second_at_250_C": 13.4, "notes_on_the_results": {"doubts": ["By r²SCAN+rVV10 at 250 °C its product mostly falls back, so its rate rests on the assumed further step, and would be higher if that is quicker.", "Its reaction energy is that of a lower form of the product, to which no way was calculated."]}}, "other_reactions": [{"equation": "O–H* + Si(nBu)(OH)₃ → O–Si(nBu)(OH)₂* + H₂O", "r²SCAN+rVV10": {"reaction_energy_with_the_by_product_in_the_gas_eV": -0.87, "the_same_with_the_product_settled_to_a_lower_form_which_the_rates_do_not_use_eV": -1.05}}, {"equation": "OH* + Si(nBu)(OH)₃ → C₄H₁₁O₃Si* + H₂O", "r²SCAN+rVV10": {"reaction_energy_with_the_by_product_in_the_gas_eV": -0.67}}]}}, "inhibitor_layers": {"Cu(111)": {"form": "a layer of SiC₄H₁₁O₃ from Si(nBu)(OH)₃, held by O–Cu bonds (Si(nBu)(OH)₃ → SiC₄H₁₁O₃* + ½ H₂)", "molecules_in_the_cell": 8, "molecules_per_nm2": 5.4, "height_Å": 8.9, "bonds_to_the_face": {"O–Cu": {"for_each_molecule": 2.4, "mean_Å": 2.07}}, "share_of_the_face_hidden_from_above": 1.0, "widest_opening_from_above_Å": 0.0, "widest_opening_with_one_missing_Å": 2.2, "energy_of_adding_the_first_eV": {"r²SCAN+rVV10": -1.2, "rev-vdW-DF2": -0.73, "optB88-vdW": -0.9, "spread": "0.47 eV (39%)"}, "loss_by_heat": {"doubts": ["Some of these results are doubtful; see the notes after them."], "vibrations": "calculated and estimated", "log10_rate_of_crossing_its_top_per_molecule_per_second": {"r²SCAN+rVV10": [-21.0, -14.4, -9.9], "rev-vdW-DF2": [-20.4, -13.9, -9.4], "optB88-vdW": [-20.7, -14.2, -9.7], "spread": [0.6, 0.5, 0.5]}, "notes_on_the_results": {"doubts": ["By r²SCAN+rVV10 at 250 °C its product mostly falls back, so its rate of crossing is an upper limit on its decomposing by this path.", "In C₄H₁₁O₃Si* → C₄H₉* + H₂O₃Si* nothing was followed to the gas. Its products lie where the path ended, which may be far above their lowest places. So the molecule may decompose nearly as fast as it crosses that top."]}}, "loss_by_H₂O": {"equation": "C₄H₁₁O₃Si* + H₂O → Si(nBu)(OH)₃ + OH*", "doubts": ["Some of these results are doubtful; see the notes after them."], "note": "In r²SCAN+rVV10 its top is crossed far faster than this, and the rate is set by the escape of what leaves.", "vibrations": "calculated", "notes_on_the_results": {"doubts": ["Another proposed path, which might be lower, came to nothing in DFT.", "This is of H₂O's binding. No bound state of the whole molecule was found."]}}}, "SiO₂": {"form": "a layer of SiC₄H₁₁O₂ from Si(nBu)(OH)₃, held by Si–O bonds, in place of some of the face's H (Si(nBu)(OH)₃ + H* → SiC₄H₁₁O₂* + H₂O)", "molecules_in_the_cell": 4, "molecules_per_nm2": 2.8, "height_Å": 4.8, "bonds_to_the_face": {"Si–O": {"for_each_molecule": 1.0, "mean_Å": 1.65}}, "hydrogen_bonds": {"its O–H to the face's O": {"for_each_molecule": 0.5, "mean_Å": 2.04}}, "share_of_the_face_hidden_from_above": 0.89, "widest_opening_from_above_Å": 2.5, "widest_opening_with_one_missing_Å": 3.5, "face's_protons_left_in_the_cell": {"O–H": 2}, "energy_of_adding_the_first_eV": {"r²SCAN+rVV10": -1.05, "rev-vdW-DF2": -0.99, "optB88-vdW": -1.16, "HSE06-D3(BJ)": -1.14, "ωB97M-V": -1.03, "spread": "0.17 eV (16%)"}, "loss_by_heat": {"equation": "C₄H₁₁O₃Si* + H* → Si(nBu)(OH)₃", "doubts": ["Some of these results are doubtful; see the notes after them."], "note": "In r²SCAN+rVV10 its top is crossed far faster than this, and the rate is set by the escape of what leaves.", "reaction_energy_with_the_by_product_adsorbed_eV": {"r²SCAN+rVV10": 1.65, "rev-vdW-DF2": 1.41, "optB88-vdW": 1.43, "HSE06-D3(BJ)": 1.68, "ωB97M-V": 1.61, "spread": "0.27 eV (16%)"}, "reaction_energy_with_the_by_product_in_the_gas_eV": {"r²SCAN+rVV10": 3.05, "rev-vdW-DF2": 2.75, "optB88-vdW": 3.1, "HSE06-D3(BJ)": 3.12, "ωB97M-V": 3.02, "spread": "0.37 eV (12%)"}, "vibrations": "calculated", "log10_rate_per_molecule_per_second": {"r²SCAN+rVV10": [-14.2, -7.5, -3.0], "rev-vdW-DF2": [-10.7, -4.7, -0.6], "optB88-vdW": [-14.8, -8.0, -3.4], "HSE06-D3(BJ)": [-15.1, -8.2, -3.6], "ωB97M-V": [-13.8, -7.2, -2.7], "spread": [4.4, 3.5, 3.0]}, "notes_on_the_results": {"doubts": ["A stretch of its way has no located saddle, and a higher one may lie there.", "One of its bonds parts where no saddle was located, so its saddle is that of another stage."]}}, "loss_by_H₂O": {"equation": "C₄H₁₁O₂Si* + H₂O → C₄H₁₂O₃Si + H*", "vibrations": "calculated"}}}, "precursor_on_a_full_layer": {"Cu(111)": {"cell": "1.48 nm², with 260 atoms in the slab and its layer, 2×2 k-points and a cutoff of 540 eV", "whole_molecule": {"held_by": "no bond or hydrogen bond, going by distances", "shortest_distances_Å": {"its Hf to an inhibitor's H": 3.0}, "height_of_its_Hf_above_the_undisturbed_layer's_highest_heavy_atom_Å": 3.8, "bader_charge_of_the_bound_molecule_e": 0.02, "binding_energy_eV": {"r²SCAN+rVV10": -0.55, "rev-vdW-DF2": -0.46, "optB88-vdW": -0.72, "spread": "0.26 eV (47%)"}, "vibrations": "estimated", "desorption": {"log10_rate_constant_per_second": {"r²SCAN+rVV10": ["at once", "at once", "at once"], "rev-vdW-DF2": ["at once", "at once", "at once"], "optB88-vdW": [11.9, "at once", "at once"]}}}, "notes_on_the_results": {"doubts": ["The search met a form of the layer that lies 0.34 eV below the one that it was given, and its energies count from that."]}}, "SiO₂": {"cell": "1.45 nm², with 169 atoms in the slab and its layer, 1×1 k-points and a cutoff of 540 eV", "whole_molecule": {"held_by": "bonding of its Hf to an inhibitor's O and bonding of its N to an inhibitor's Si", "shortest_distances_Å": {"its N to an inhibitor's Si": 1.96, "its Hf to an inhibitor's O": 2.19}, "height_of_its_Hf_above_the_undisturbed_layer's_highest_heavy_atom_Å": -0.2, "bader_charge_of_the_bound_molecule_e": 0.02, "binding_energy_eV": {"r²SCAN+rVV10": -1.4, "rev-vdW-DF2": -1.2, "optB88-vdW": -1.65, "HSE06-D3(BJ)": -1.29, "ωB97M-V": -1.58, "spread": "0.45 eV (32%)"}, "vibrations": "estimated", "desorption": {"log10_prefactor_per_second_at_250_C": 22.2, "log10_rate_constant_per_second": {"r²SCAN+rVV10": [6.8, 9.8, 11.7], "rev-vdW-DF2": [9.1, 11.6, "at once"], "optB88-vdW": [3.8, 7.3, 9.7], "HSE06-D3(BJ)": [8.0, 10.7, 12.5], "ωB97M-V": [4.6, 8.0, 10.2], "spread": [5.3, 4.3, null]}}}, "fastest_reaction_by_r²SCAN+rVV10_at_250_C": {"equation": "[C₄H₁₀O₂Si]H* + Hf(NMe₂)₄ → [C₄H₁₀O₂Si]Hf(NMe₂)₃* + HNMe₂, where the inhibitor's group is in square brackets", "doubts": ["Some of these results are doubtful; see the notes after them."], "sort": "an attack at the inhibitor's own O–H", "reaction_energy_with_the_by_product_in_the_gas_eV": {"r²SCAN+rVV10": -1.31, "rev-vdW-DF2": -1.14, "optB88-vdW": -1.48, "HSE06-D3(BJ)": -1.33, "ωB97M-V": -1.49, "spread": "0.35 eV (27%)"}, "desorption_barrier_of_the_by_product_eV": {"r²SCAN+rVV10": 0.73, "rev-vdW-DF2": 0.56, "optB88-vdW": 0.74, "HSE06-D3(BJ)": 0.56, "ωB97M-V": 0.8, "spread": "0.24 eV (33%)"}, "vibrations": "estimated", "notes_on_the_results": {"doubts": ["No barrier was found on the path to its product, so its rate is an upper limit.", "That nothing hinders its way from the gas is the learned potential's finding alone."]}}, "other_reactions": [{"equation": "O–H* + Hf(NMe₂)₄ → O–Hf(NMe₂)₃* + HNMe₂", "doubts": ["Some of these results are doubtful; see the notes after them."], "r²SCAN+rVV10": {"reaction_energy_with_the_by_product_in_the_gas_eV": -1.11}, "notes_on_the_results": {"doubts": ["Its saddle wasn't followed down to the reactants and the products."]}}]}}, "precursor_on_a_layer_with_one_molecule_missing": {"Cu(111)": {"cell": "1.48 nm², with 241 atoms in the slab and its layer, 2×2 k-points and a cutoff of 540 eV", "whole_molecule": {"held_by": "no bond or hydrogen bond, going by distances", "shortest_distances_Å": {"its Hf to an inhibitor's H": 3.25}, "height_of_its_Hf_above_the_undisturbed_layer's_highest_heavy_atom_Å": 3.2, "bader_charge_of_the_bound_molecule_e": 0.02, "binding_energy_eV": {"r²SCAN+rVV10": -0.64, "rev-vdW-DF2": -0.5, "optB88-vdW": -0.8, "spread": "0.30 eV (47%)"}, "vibrations": "estimated", "desorption": {"log10_rate_constant_per_second": {"r²SCAN+rVV10": [12.8, "at once", "at once"], "rev-vdW-DF2": ["at once", "at once", "at once"], "optB88-vdW": [10.8, 12.4, "at once"]}}}, "other_reactions": [{"equation": "[C₄H₁₀O₃Si]H* + Hf(NMe₂)₄ → [C₄H₁₀O₃Si]Hf(NMe₂)₃* + HNMe₂, where the inhibitor's group is in square brackets", "doubts": ["Some of these results are doubtful; see the notes after them."], "notes_on_the_results": {"doubts": ["No path was found.", "The potential's only paths drew an inhibitor or the face's own atom out through the layer, bonded two inhibitors, or moved a ligand within the precursor."]}}], "notes_on_the_results": {"doubts": ["The search met a form of the layer that lies 0.90 eV below the one that it was given, and its energies count from that."]}}, "SiO₂": {"cell": "1.45 nm², with 152 atoms in the slab and its layer, 1×1 k-points and a cutoff of 540 eV", "whole_molecule": {"held_by": "bonding of its Hf to an inhibitor's O and bonding of its N to an inhibitor's Si", "shortest_distances_Å": {"its N to an inhibitor's Si": 1.95, "its Hf to an inhibitor's O": 2.22}, "height_of_its_Hf_above_the_undisturbed_layer's_highest_heavy_atom_Å": 0.0, "bader_charge_of_the_bound_molecule_e": 0.01, "binding_energy_eV": {"r²SCAN+rVV10": -1.12, "rev-vdW-DF2": -0.93, "optB88-vdW": -1.26, "HSE06-D3(BJ)": -1.03, "ωB97M-V": -1.26, "spread": "0.33 eV (29%)"}, "vibrations": "estimated", "desorption": {"log10_prefactor_per_second_at_250_C": 22.3, "log10_rate_constant_per_second": {"r²SCAN+rVV10": [10.3, 12.6, "at once"], "rev-vdW-DF2": [12.6, "at once", "at once"], "optB88-vdW": [8.7, 11.3, 13.0], "HSE06-D3(BJ)": [11.4, "at once", "at once"], "ωB97M-V": [8.7, 11.3, 13.1], "spread": [3.9, null, null]}}}, "other_reactions": [{"equation": "Hf(NMe₂)₄ → its products* (H–N formed)", "doubts": ["Some of these results are doubtful; see the notes after them."], "r²SCAN+rVV10": {"reaction_energy_eV": -2.14}, "notes_on_the_results": {"doubts": ["No barrier was found.", "At 250 °C its product mostly falls back.", "That nothing hinders its way from the gas is the learned potential's finding alone.", "Other bonds changed too, or an inhibitor was pushed up, and the energies include that."]}}], "notes_on_the_results": {"doubts": ["The precursor binds less strongly here than on the full layer. That layer's pose was tried here too, less the missing molecule, and did worse than there."]}}}, "comparison": {"about": "These are calculated steps on ideal slabs, and no forecast of whether or where a film grows, even where the methods agree. A rule that we built on such steps called 22 of 50 published cases of selective deposition rightly (44%), where always saying “no selectivity” gets 25. What follows comes from the same states as the rates above. The precursor's uptake is how often an empty site gains it for at least a second. Where the bound molecule stays that long, every collision is assumed to count, less any that a calculated saddle before that state turns back. Otherwise it's the collisions times the chance of its likeliest reaction that leaves its central atom there. It has a range where a product can fall back or carry that atom off, or where the whole molecule, if it ignored its neighbours, would fill most sites but leaves within a second, as the further step that uses that state up takes a second or no time. Where r²SCAN+rVV10 has a by-product leave within that second, its calculated exit is the further step, and gives no range. By our own criterion the inhibitor stays where a lone molecule takes the layer's form within 100 s at 100 Pa, and then can't return to the gas within a second. A form that loses an H to a metal, or an acidic one to a bare metallic nitride's N or a metal's adsorbed O (whose hop to the metal is assumed), stays instead unless it's over 0.2 eV uphill in free energy, with that H adsorbed or gone as H₂ at 0.1 Pa, and always where we lack the H's energy. The layer is then taken to be complete, unless heat removes one of its molecules, or takes one over the top of a scission on a metal (other than a β hydrogen's), within a second, which may only thin it, and the precursor then has no rate. Nor has it where a form that wouldn't last crosses such a top, or loses one of two fragments other than H, sooner than it returns to the gas. Otherwise, where no form stays the surface is taken to be clean, though a few molecules may still break there, and where only another form does, whose layer wasn't calculated, the precursor has no rate. A layer is full by our own cut-off on what a further molecule gains, and a missing molecule's site is as it was before the inhibitor came. Further bonds, cross-links and reactions of a molecule's leftover ligands are left out, and only a few sorts of loss were searched. A form that has given off a by-product is assumed not to return, though on a hydroxylated oxide it might, by taking a neighbouring OH's proton.", "the_inhibitor's_fate": {"Cu(111)": {"r²SCAN+rVV10": ["stays", "stays", "stays"], "rev-vdW-DF2": ["stays", "stays", "stays"], "optB88-vdW": ["stays", "stays", "stays"]}, "SiO₂": {"r²SCAN+rVV10": ["stays", "stays", "stays"], "rev-vdW-DF2": ["stays in another form", "reacts too slowly to stay", "reacts too slowly to stay"], "optB88-vdW": ["stays in another form", "stays", "stays"], "HSE06-D3(BJ)": ["stays in another form", "stays", "stays"], "ωB97M-V": ["stays in another form", "reacts too slowly to stay", "reacts too slowly to stay"]}}, "at_250_C": {"the inhibitor": "By r²SCAN+rVV10, on Cu(111) the inhibitor stays, and on SiO₂ it stays. On Cu(111) the layer's form lasts only if the H that it loses is carried off. On Cu(111) each of its molecules keeps a reactive group on its Si, whose further reactions are left out. On SiO₂ one more molecule would still lower the free energy, by about 0.3 eV, so a real layer may be denser, and may block better. On SiO₂ each of its molecules keeps a reactive group on its Si, whose further reactions are left out. By rev-vdW-DF2 and ωB97M-V, on SiO₂ it reacts too slowly to stay."}}, "run_times": {"about": "Measured hours of all the calculations that this pair draws on, most of which other records share. A card is a GPU.", "programs": ["dft", "dft", "PET-MAD-S 1.6.0", "simple-dftd3 1.7"], "r²SCAN+rVV10": {"core_hours": 2151.5}, "rev-vdW-DF2": {"core_hours": 263.28}, "optB88-vdW": {"core_hours": 310.94}, "HSE06-D3(BJ)": {"core_hours": 75.34, "card_hours": 0.02}, "ωB97M-V": {"core_hours": 246.05, "card_hours": 0.04}, "searches, and other runs": {"core_hours": 1349.49, "card_hours": 0.27}}}